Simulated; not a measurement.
{"formula": "C22H13F", "space_group": "P2_1", "property": "effective masses", "method": {"name": "r²SCAN+rVV10 without spin–orbit coupling or phonons, as the bare bands' conductivity masses, averaged over each edge's carriers at 300 K", "program": "The DFT code and BoltzTraP2 26.3.1"}, "notes": ["A carrier's mass is the harmonic mean over directions.", "The distance to the next band is the least at one k-point, among the states within 0.1 eV of the edge.", "Values are capped at 50 mₑ. A heavier mass is only rough, and the interpolation's noise can make it far too light.", "Coordinates of k are in the reciprocal axes of the conventional cell.", "The remaining notes are on the crystal's structure and ground state.", "In a crystal of molecules, the gap in r²SCAN+rVV10 was typically 35 to 45% narrower than by G₀W₀ in our tests."], "values": {"electron_mass_mₑ": 4.3, "electron_masses_by_direction_mₑ": {"along b": 1.6, "at 5° from a": 15, "at 5° from the normal to the ab plane": "over 50"}, "electron_density_of_states_mass_mₑ": 4.2, "effective_density_of_conduction_states_at_300_K_per_cm3": 2.2e+20, "conduction_bottom_at": "zone-boundary point k = (0, 0, 0.5)", "distance_to_the_next_conduction_band_eV": 0.05, "hole_mass_mₑ": 7.6, "hole_masses_by_direction_mₑ": {"along b": 3.0, "at 4° from a": 22, "at 4° from the normal to the ab plane": "over 50"}, "hole_density_of_states_mass_mₑ": 9.5, "effective_density_of_valence_states_at_300_K_per_cm3": 7.4e+20, "valence_top_at": "near k = (0.5, 0.44, −0.17)", "distance_to_the_next_valence_band_eV": 0.0}, "structure": {"cell": {"a": 9.095, "b": 5.188, "c": 14.577, "beta": 104.55}, "sites": [["C", "2a", 0.0379, 0, 0.368], ["C", "2a", 0.0543, 0.6277, 0.2636], ["C", "2a", 0.065, 0.2617, 0.1575], ["C", "2a", 0.0831, 0.8145, 0.8975], ["C", "2a", 0.1006, 0.1594, 0.7836], ["C", "2a", 0.1091, 0.1779, 0.4379], ["C", "2a", 0.1261, 0.8009, 0.3407], ["C", "2a", 0.1248, 0.5101, 0.6726], ["C", "2a", 0.1307, 0.4226, 0.2296], ["C", "2a", 0.1463, 0.6738, 0.9809], ["C", "2a", 0.1636, 0.0263, 0.8716], ["C", "2a", 0.1939, 0.3275, 0.7423], ["C", "2a", 0.2179, 0.6887, 0.6413], ["C", "2a", 0.2621, 0.1647, 0.4812], ["C", "2a", 0.2799, 0.7509, 0.0422], ["C", "2a", 0.2824, 0.7917, 0.387], ["C", "2a", 0.2957, 0.1085, 0.9392], ["C", "2a", 0.349, 0.9699, 0.455], ["C", "2a", 0.3518, 0.9766, 0.0225], ["C", "2a", 0.3536, 0.305, 0.7653], ["C", "2a", 0.374, 0.6779, 0.672], ["C", "2a", 0.4426, 0.4774, 0.7315], ["H", "2a", 0.0434, 0.3304, 0.459], ["H", "2a", 0.0847, 0.5079, 0.9969], ["H", "2a", 0.1304, 0.104, 0.139], ["H", "2a", 0.1681, 0.8361, 0.5906], ["H", "2a", 0.3124, 0.3038, 0.5355], ["H", "2a", 0.3263, 0.642, 0.1065], ["H", "2a", 0.3534, 0.6448, 0.3687], ["H", "2a", 0.3501, 0.2864, 0.9279], ["H", "2a", 0.4068, 0.1446, 0.8083], ["H", "2a", 0.4505, 0.0516, 0.0736], ["H", "2a", 0.4428, 0.8183, 0.6469], ["H", "2a", 0.4698, 0.9575, 0.4878], ["H", "2a", 0.4349, 0.9564, 0.25], ["F", "2a", 0.2783, 0.3729, 0.2718]], "relaxed_in": "r²SCAN+rVV10", "starting_structure": "a measured one from the Crystallography Open Database"}, "ground_state": {"method": "r²SCAN+rVV10", "program": "dft", "energy_above_hull_meV_per_atom": 170, "magnetic_order": "none"}, "notes_on_the_results": {"notes": ["Electrons, whose edge lies at the zone-boundary point k = (0, 0, 0.5): 1.65 mₑ along b, 14.8 at 5° from a and 52 at 5° from the normal to the ab plane, with a harmonic mean of 4.33. Their density-of-states mass, with all bands and valleys, is 4.19 mₑ. At the edge's own wavevector, the next band lies 0.07 eV higher. Among the states within 0.1 eV of the edge, that vertical distance falls to about 0.05 eV.", "Holes, whose edge lies at a point near k = (0.5, 0.44, −0.17): 2.98 mₑ along b, 22.4 at 4° from a and 68 at 4° from the normal to the ab plane, with a harmonic mean of 7.59. Their density-of-states mass, with all bands and valleys, is 9.55 mₑ. At the edge's own wavevector, the next band lies 0.03 eV lower. Among the states within 0.1 eV of the edge, that vertical distance falls to zero.", "The remaining notes are on the crystal's structure and ground state.", "Its volume ends 6% smaller than in the measured structure from which it began. The calculation leaves out thermal and zero-point expansion."], "on_the_method": {"known_error": "We have no test on crystals of molecules or on bands as narrow as its electrons' and holes', whose masses depend strongly on the functional, and whose real carriers often hop as small polarons."}}, "run_times": {"this_property": ["r²SCAN+rVV10 single point with band energies, 6 runs (72 atoms, 18 k-points): from 17 s (bands at 1 k-point) to 5.5 min (bands at 320 k-points) on 16 vCPUs, summing to 13 min.", "BoltzTraP2, band interpolation and Boltzmann transport (72 atoms, 6 bands, 217 irreducible k-points): 3 s on 4 vCPUs (AMD EPYC).", "Together these used 3.5 vCPU-hours."]}}